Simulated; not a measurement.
{"formula": "K6NbAs4", "space_group": "P6_3mc", "property": "band gap", "method": {"name": "HSE06, without phonons or spin–orbit coupling", "program": "dft", "known_error": "In our tests HSE06 and r²SCAN disagreed on which magnets are half-metals, as on Co₂MnSi and Co₂FeSi, and we have no test of one spin's gap against measurement."}, "notes": ["HSE06 exaggerates a metal's splitting of the spins, and can make a half-metal of one that really has no such gap, or no moments.", "An atomic sphere holds only a third to three quarters of a 4d or 5d ion's spin.", "The remaining notes are on the crystal's structure and ground state.", "r²SCAN+rVV10 can give a metal moments that are too large, or that the real one lacks, and can choose the wrong order."], "structure": {"cell": {"a": 10.364, "c": 8.088}, "sites": [["K", "6c", 0.1443, 0.8557, 0], ["K", "6c", 0.4693, 0.5307, 0.3133], ["Nb", "2b", "1/3", "2/3", 0.7021], ["As", "2b", "1/3", "2/3", 0.007], ["As", "6c", 0.201, 0.799, 0.6091]], "relaxed_in": "r²SCAN+rVV10", "starting_structure": "a calculated one from the Alexandria database"}, "values": {"band_gap_eV": 0.0, "gap_of_one_spin_eV": 1.95, "sizes_of_the_largest_moments_within_atomic_spheres_μB": {"As": 0.16, "Nb": 0.13}}, "ground_state": {"method": "r²SCAN+rVV10", "program": "dft", "energy_above_hull_meV_per_atom": 21, "band_gap_eV": 0.0, "magnetic_order": "ferromagnetic", "kind_of_order_is_decided_in_this_method": false}, "notes_on_the_results": {"notes": ["It is a half-metal in HSE06: the majority spin has a gap of 1.95 eV, with the Fermi level about 0.3 eV above the gap's lower edge.", "In r²SCAN+rVV10 it is a half-metal too.", "The remaining notes are on the crystal's structure and ground state.", "The ground state's Fermi level lies less than 0.1 eV below a gap of about 1.3 eV, with 2 holes between them for every 22 atoms."]}, "run_times": {"this_property": ["HSE06 single point with band energies (22 atoms, 3×3×3 k-mesh, bands at 6 k-points, spin-polarised): 4.0 min on 32 vCPUs (Intel Xeon)."]}}